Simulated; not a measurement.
{"material": "Fm-3m Pt(111) on P6/mmm ScB₂(0001)", "family": "joints between two conductors", "design": {"substrate": "ScB2", "film": "Pt", "fit": 1}, "method": "One abrupt interface between two stoichiometric slabs in vacuum, at 0 K, with the film strained to the substrate. Indices are on the axes of each space group's standard setting. Each crystal was relaxed beforehand in r²SCAN+rVV10 in VASP. The learned potential PET-MAD ranked its faces and endings, and with D3 chose the arrangement, and but for magnetic metals and some other magnets set the film's thinning and inner displacements and each slab's far face, which DFT holds as they are. r²SCAN+rVV10 in our DFT code (PAW, 480 eV, dipole correction) relaxed up to 6 Å on each side of the interface, and the same atoms of each slab alone, for up to three pairs of endings. The values are those of the pair with the highest work of separation less the cost of its two cuts, which is the potential's less what the bare slabs gain in DFT.", "check_against_measurements": {"summary": "The works were compared with published values for 30 pairs. The 6 pairs of solid elements, whose values rest on estimated surface energies, were 0.27 J/m² off (root mean square), but the 24 of a metal on a carbide, nitride or boride, mostly measured as liquid drops and then raised by 28% (the median by which the solid metals' calculated surface energies exceed their liquids' measured surface tensions), were 1.3 J/m² too high on average, and their differences hardly beat predicting none (1.15 against 1.26 J/m²). The work functions of 41 faces, nearly all of elements, were 0.31 eV off, and 0.11 eV too low on average. Works between other compounds, and the distance, are unchecked. About a fifth of the library was added after this comparison: most of its magnets, ordered alloys and semimetals, every crystal of over 24 atoms, and those with Pr, Nd or a noble gas.", "properties": {"work of separation": {"bar": "missed, with an error in a change of 1.18 J/m², against a bar of 0.45 and 1.44 for predicting no change", "least_change_taken_as_resolved": "1.45 J/m²"}, "contact potential": {"bar": "missed, with an error in a change of 0.41 eV, against a bar of 0.30 and 0.82 for predicting no change", "least_change_taken_as_resolved": "0.45 eV"}}}, "warnings": ["Nothing tests how far the two crystals would react in time, or whether this interface could be grown. Other faces, endings or oxygen contents can give very different values."], "substrate": {"formula": "ScB2", "space_group": "P6/mmm", "lattice_lengths_A": [3.143, 3.143, 3.53], "face": "(0001)", "cells_in_the_ending": 1, "outer_planes_before_relaxing": "Sc, B₂ at 1.8 Å", "on_the_relaxed_bare_face": "each element's outermost atom lies at a depth of 0.0 Å for Sc and 1.7 Å for B", "bare_work_function_eV": 4.03}, "film": {"formula": "Pt", "space_group": "Fm-3m", "lattice_lengths_A": [3.935, 3.935, 3.935], "face": "(111)", "cells_in_the_ending": 1, "outer_planes_before_relaxing": "Pt, Pt at 2.3 Å", "note": "The lattice lengths are the unstrained crystal's, and the bare levels the strained film's.", "bare_work_function_eV": 5.85}, "fit": "9 cells of Pt(111) on 7 of ScB₂(0001), with [1-10] along [5-4-10], in 59.9 Å² and 138 atoms; the film is strained by −0.4% and −0.4% in the plane and +0.7% along its normal", "values": {"work_of_separation_J_per_m2": 5.64, "shortest_distance_across_A": 2.52, "contact_potential_eV": 1.82}, "standard_errors": {}, "definitions": {"work_of_separation_J_per_m2": "The energy to part the interface into two relaxed slabs, with the film still strained.", "shortest_distance_across_A": "The shortest distance between an atom of the substrate and one of the film.", "contact_potential_eV": "The film's work function less the substrate's, on the bare faces that join."}, "search": ["the learned potential PET-MAD, with D3's dispersion, relaxed 32 placings of 2 pairs of endings, and has a work of separation of 5.75 J/m² for this one", "ScB₂ ends, before relaxing and in one cell of its face, in Sc, B₂ at 1.8 Å"], "other_endings": ["in the same DFT with ScB₂ ending in B₂, Sc at 1.8 Å, which ranks 0.80 J/m² behind: contact potential +0.19 eV and work of separation 4.82 J/m², with a bare work function of 5.66 eV for ScB₂ and Pt–B nearest across (its joined cell's furthest atom, of Pt, moved 0.52 Å)"], "bonding": "shortest distance across 2.52 Å (Pt–Sc, the film's atom first); contacts within 1.17 times their covalent radii and 0.7 Å of both atoms' shortest: Pt–Sc 31.7 per nm² at 2.52–3.04 Å", "structure": {"cell_A": [[-1.572, 8.167, 0.0], [-6.287, -5.444, 0.0], [0.0, 0.0, 40.32]], "symbols": "B B Sc B B Sc B B Sc B B Sc B B Sc B B Sc B B Sc B B Sc B B Sc B B Sc B B Sc B B Sc B B Sc B B Sc B B Sc B B Sc B B Sc B B Sc B B Sc B B Sc B B Sc B B Sc B B Sc B B Sc B B Sc B B Sc B B Sc B B Sc Pt Pt Pt Pt Pt Pt Pt Pt Pt Pt Pt Pt Pt Pt Pt Pt Pt Pt Pt Pt Pt Pt Pt Pt Pt Pt Pt Pt Pt Pt Pt Pt Pt Pt Pt Pt Pt Pt Pt Pt Pt Pt Pt Pt Pt Pt Pt Pt Pt Pt Pt Pt Pt Pt", "substrate_atoms": 84, "positions_from_the_learned_potential_A": [[-4.72, -0.91, 7.17], [-3.15, -1.82, 7.17], [-4.72, -2.73, 8.79], [-4.71, -0.91, 10.6], [-3.14, -1.82, 10.6], [-4.71, -2.72, 12.35], [-4.71, -0.91, 14.12], [-3.14, -1.81, 14.12], [-4.71, -2.72, 15.87], [-4.71, -0.92, 17.65], [-3.13, -1.82, 17.66], [-4.68, -2.76, 19.39], [-6.29, 1.81, 7.17], [-4.72, 0.9, 7.17], [-6.29, -0.0, 8.79], [-6.29, 1.81, 10.6], [-4.71, 0.9, 10.6], [-6.29, -0.0, 12.35], [-6.29, 1.81, 14.12], [-4.71, 0.91, 14.12], [-6.28, 0.0, 15.87], [-6.29, 1.81, 17.64], [-4.72, 0.9, 17.64], [-6.29, -0.04, 19.38], [-3.14, 1.81, 7.17], [-1.57, 0.9, 7.17], [-3.14, -0.0, 8.79], [-3.14, 1.81, 10.6], [-1.57, 0.9, 10.6], [-3.14, -0.0, 12.35], [-3.14, 1.81, 14.12], [-1.57, 0.91, 14.12], [-3.14, 0.0, 15.88], [-3.16, 1.81, 17.65], [-1.58, 0.92, 17.66], [-3.16, -0.01, 19.4], [-4.72, 4.53, 7.17], [-3.15, 3.62, 7.17], [-4.72, 2.72, 8.79], [-4.71, 4.53, 10.6], [-3.14, 3.63, 10.6], [-4.71, 2.72, 12.35], [-4.71, 4.54, 14.12], [-3.14, 3.63, 14.12], [-4.72, 2.72, 15.87], [-4.71, 4.54, 17.64], [-3.15, 3.63, 17.63], [-4.76, 2.71, 19.38], [-6.29, -3.63, 7.17], [-6.29, 3.62, 7.17], [-1.57, 8.16, 8.79], [-6.29, -3.63, 10.6], [-6.29, 3.63, 10.6], [0.0, 0.0, 12.35], [-6.29, -3.63, 14.12], [-6.29, 3.63, 14.12], [-0.0, 0.01, 15.87], [-6.29, -3.62, 17.64], [-6.28, 3.63, 17.62], [-6.26, -5.37, 19.4], [-1.57, 4.53, 7.17], [-6.29, -1.82, 7.17], [-1.57, 2.72, 8.79], [-1.57, 4.53, 10.6], [-6.29, -1.82, 10.6], [-1.57, 2.72, 12.35], [-1.57, 4.54, 14.12], [-6.29, -1.81, 14.12], [-1.58, 2.72, 15.87], [-1.57, 4.54, 17.62], [-6.28, -1.82, 17.64], [-1.61, 2.77, 19.37], [-1.57, -0.91, 7.17], [-1.57, 6.35, 7.17], [-3.14, 5.44, 8.79], [-1.57, -0.91, 10.6], [-1.57, 6.35, 10.6], [-3.14, 5.44, 12.35], [-1.57, -0.91, 14.12], [-1.57, 6.35, 14.12], [-3.14, 5.45, 15.87], [-1.56, -0.9, 17.66], [-1.56, 6.36, 17.64], [-3.08, 5.45, 19.38], [-5.65, -3.22, 33.15], [-6.7, -2.01, 30.85], [-6.18, 3.73, 28.58], [-5.67, -3.23, 26.31], [-6.71, -2.03, 23.97], [-0.87, 1.8, 21.6], [-6.18, -0.5, 33.15], [-7.23, 0.71, 30.85], [-5.13, -1.71, 28.58], [-6.19, -0.51, 26.31], [-7.23, 0.68, 23.98], [-1.49, 4.6, 21.51], [-6.7, 2.23, 33.15], [-6.18, -4.73, 30.85], [-5.66, 1.01, 28.58], [-6.71, 2.21, 26.31], [-6.17, -4.78, 24.0], [-2.07, 7.2, 21.63], [-3.56, -1.4, 33.15], [-4.61, -0.2, 30.85], [-4.08, 5.55, 28.58], [-3.57, -1.42, 26.34], [-4.65, -0.2, 24.07], [-5.21, -1.59, 21.59], [-4.08, 1.32, 33.15], [-5.13, 2.52, 30.85], [-3.04, 0.1, 28.58], [-4.09, 1.32, 26.33], [-5.13, 2.53, 24.0], [-5.59, 1.09, 21.58], [-4.61, 4.04, 33.15], [-4.08, -2.92, 30.85], [-3.56, 2.83, 28.58], [-4.61, 4.03, 26.31], [-4.13, -2.95, 24.01], [-6.2, 3.69, 21.53], [-1.46, 0.41, 33.15], [-2.51, 1.62, 30.85], [-1.99, 7.36, 28.58], [-1.46, 0.4, 26.34], [-2.49, 1.64, 24.07], [-3.03, 0.11, 21.92], [-1.99, 3.13, 33.15], [-3.04, 4.34, 30.85], [-0.94, 1.92, 28.58], [-1.99, 3.13, 26.31], [-3.05, 4.33, 23.97], [-3.46, 2.82, 21.58], [-2.51, 5.86, 33.15], [-1.99, -1.1, 30.85], [-1.47, 4.64, 28.58], [-2.52, 5.84, 26.31], [-1.99, -1.15, 24.08], [-4.26, 5.56, 21.62]], "relaxed_positions_A": [[-4.72, -0.91, 7.17], [-3.15, -1.82, 7.17], [-4.72, -2.73, 8.79], [-4.71, -0.91, 10.6], [-3.14, -1.82, 10.6], [-4.71, -2.72, 12.35], [-4.71, -0.91, 14.12], [-3.14, -1.81, 14.12], [-4.71, -2.72, 15.87], [-4.71, -0.92, 17.65], [-3.13, -1.81, 17.66], [-4.69, -2.76, 19.38], [-6.29, 1.81, 7.17], [-4.72, 0.9, 7.17], [-6.29, -0.0, 8.79], [-6.29, 1.81, 10.6], [-4.71, 0.9, 10.6], [-6.29, 0.0, 12.35], [-6.29, 1.81, 14.12], [-4.71, 0.91, 14.12], [-6.29, 0.0, 15.87], [-6.29, 1.81, 17.63], [-4.72, 0.9, 17.65], [-6.3, -0.04, 19.37], [-3.14, 1.81, 7.17], [-1.57, 0.9, 7.17], [-3.14, -0.0, 8.79], [-3.14, 1.81, 10.6], [-1.57, 0.9, 10.6], [-3.14, 0.0, 12.35], [-3.14, 1.81, 14.12], [-1.57, 0.91, 14.12], [-3.14, 0.0, 15.88], [-3.15, 1.81, 17.65], [-1.58, 0.92, 17.66], [-3.16, -0.01, 19.42], [-4.72, 4.53, 7.17], [-3.15, 3.62, 7.17], [-4.72, 2.72, 8.79], [-4.71, 4.53, 10.6], [-3.14, 3.63, 10.6], [-4.71, 2.72, 12.35], [-4.71, 4.54, 14.12], [-3.14, 3.63, 14.12], [-4.72, 2.72, 15.87], [-4.71, 4.54, 17.63], [-3.15, 3.63, 17.63], [-4.76, 2.72, 19.38], [-6.29, -3.63, 7.17], [-6.29, 3.62, 7.17], [-1.57, 8.16, 8.79], [-6.29, -3.63, 10.6], [-6.29, 3.63, 10.6], [0.0, 0.0, 12.35], [-6.29, -3.63, 14.12], [-6.29, 3.63, 14.12], [-0.0, 0.0, 15.87], [-6.29, -3.62, 17.63], [-6.28, 3.63, 17.62], [-6.25, -5.38, 19.38], [-1.57, 4.53, 7.17], [-6.29, -1.82, 7.17], [-1.57, 2.72, 8.79], [-1.57, 4.53, 10.6], [-6.29, -1.82, 10.6], [-1.57, 2.72, 12.35], [-1.57, 4.54, 14.12], [-6.29, -1.81, 14.12], [-1.57, 2.72, 15.87], [-1.57, 4.54, 17.61], [-6.28, -1.82, 17.63], [-1.61, 2.77, 19.37], [-1.57, -0.91, 7.17], [-1.57, 6.35, 7.17], [-3.14, 5.44, 8.79], [-1.57, -0.91, 10.6], [-1.57, 6.35, 10.6], [-3.14, 5.44, 12.35], [-1.57, -0.91, 14.12], [-1.57, 6.35, 14.12], [-3.14, 5.45, 15.87], [-1.57, -0.9, 17.66], [-1.56, 6.36, 17.63], [-3.08, 5.45, 19.37], [-5.65, -3.21, 33.14], [-6.7, -2.0, 30.83], [-6.18, 3.75, 28.57], [-5.68, -3.25, 26.3], [-6.72, -2.04, 23.97], [-0.87, 1.8, 21.6], [-6.18, -0.48, 33.14], [-7.23, 0.72, 30.83], [-5.13, -1.7, 28.57], [-6.2, -0.53, 26.3], [-7.22, 0.68, 23.97], [-1.51, 4.6, 21.55], [-6.7, 2.24, 33.14], [-6.18, -4.72, 30.83], [-5.66, 1.02, 28.57], [-6.71, 2.19, 26.3], [-6.18, -4.79, 24.01], [-2.07, 7.21, 21.63], [-3.56, -1.39, 33.14], [-4.61, -0.18, 30.83], [-4.09, 5.56, 28.57], [-3.59, -1.44, 26.33], [-4.65, -0.21, 24.07], [-5.22, -1.6, 21.59], [-4.08, 1.33, 33.14], [-5.13, 2.54, 30.83], [-3.04, 0.12, 28.57], [-4.1, 1.3, 26.32], [-5.13, 2.52, 24.01], [-5.59, 1.07, 21.58], [-4.61, 4.05, 33.14], [-4.08, -2.91, 30.83], [-3.56, 2.84, 28.57], [-4.62, 4.01, 26.3], [-4.14, -2.94, 24.01], [-6.19, 3.69, 21.58], [-1.46, 0.42, 33.14], [-2.51, 1.63, 30.83], [-1.99, 7.38, 28.57], [-1.48, 0.38, 26.32], [-2.49, 1.64, 24.06], [-3.03, 0.09, 21.94], [-1.99, 3.15, 33.14], [-3.04, 4.35, 30.83], [-0.94, 1.93, 28.57], [-2.0, 3.12, 26.3], [-3.07, 4.33, 23.96], [-3.45, 2.8, 21.57], [-2.51, 5.87, 33.14], [-1.99, -1.09, 30.83], [-1.47, 4.65, 28.57], [-2.52, 5.82, 26.3], [-1.99, -1.16, 24.08], [-4.25, 5.56, 21.6]], "largest_force_eV_per_A": 0.031}, "run_times": ["structure search with the learned potential PET-MAD and D3 (138 atoms): 117 s on 16 vCPUs (Intel Xeon).", "r²SCAN+rVV10 relaxation of a slab in our DFT code, 5 runs (54 to 138 atoms): 37 to 253 s each on 16 vCPUs (AMD EPYC).", "r²SCAN+rVV10 single point of a slab in our DFT code, 2 runs (138 atoms): 319 to 335 s each on 60 vCPUs (AMD EPYC, Intel Xeon).", "r²SCAN+rVV10 single point of a slab in our DFT code, 3 runs (54 to 84 atoms): 83 to 97 s each on 16 vCPUs (AMD EPYC)."]}